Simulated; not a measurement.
{"formula": "Mn3NiN", "space_group": "Pm-3m", "property": "phonon-limited electrical resistivity", "method": {"name": "Harmonic phonons and their coupling to each spin's electrons by linear response in PBEsol, without spin–orbit coupling, and then the Boltzmann equation with the spins held in the ground state's order, whose result our own script scales to the converged plasma energies", "program": "dft", "known_error": "It leaves out magnons and disorder of the spins, and in our tests it gave 0.24 to 0.79 times the measured resistivities of seven magnets that are ordered at 300 K, and Fe's current a polarisation of 21%, against 77% measured in a film (arXiv:2412.20531)."}, "notes": ["The mesh of phonons stands for a supercell 11 Å wide.", "Magnons and disorder of the spins are left out. They add to the resistivity and mix the two spins' currents, the more so the nearer the ordering temperature is, which isn't calculated here.", "A magnet's phonons are interpolated plainly, with no correction from the mesh for the Fermi surface, which can put λ a fifth or more off.", "These numbers are for spins that are held in order, which can itself make directions differ. If the real crystal orders only below 300 K, or not at all, then at 300 K its current isn't polarised, and any disordered moments may scatter more than the phonons do.", "It's in PBEsol since we don't run r²SCAN's linear response on magnets.", "The remaining notes are on the crystal's structure and ground state.", "r²SCAN can give a metal moments that are too large, or that the real one lacks, and can choose the wrong order.", "r²SCAN's large moments on Mn made several metals' volumes over 5% too large in our tests."], "caution": "Some of these results are doubtful; see the notes after them.", "values": {"resistivity_300K_microohm_cm": 180, "resistivity_by_axis_300K_microohm_cm": {"a": 140, "c": 360}, "current_weighted_mean_free_path_300K_nm": 1.1, "size_of_the_currents_spin_polarisation_percent": 0, "carriers_by_spin": {"each": {"plasma_energy_eV": 1.5, "states_at_fermi_level_per_eV_per_atom": 0.68, "electron_phonon_coupling_lambda": 0.76, "transport_electron_phonon_coupling": 0.91}}}, "structure": {"cell": {"a": 3.88}, "sites": [["Mn", "3c", 0, 0.5, 0.5], ["Ni", "1a", 0, 0, 0], ["N", "1b", 0.5, 0.5, 0.5]], "relaxed_in": "r²SCAN", "starting_structure": "a measured one from the Crystallography Open Database"}, "measured": ["The measured Néel temperature of its Mn atoms is 266 K, by neutron diffraction, on a powder (quoted by Rimmler, thesis, 2024)."], "ground_state": {"method": "r²SCAN", "program": "dft", "energy_above_hull_meV_per_atom": 53, "magnetic_order": "antiferromagnetic"}, "notes_on_the_results": {"notes": ["The values aren't for the structure given, but for the one to which it relaxes again in PBEsol, where its volume is 10.8% smaller and its space group becomes P-4m2. The moments within its atoms' spheres are 35% below the ground state's. Any axes are those of the new cell.", "The resistivity that is given without an axis is the inverse of the conductivity's mean over directions, any mean free path is a mean too, and each plasma energy a root mean square. The mean free path is so short that a real crystal's resistivity would begin to saturate.", "The two spins conduct alike along every direction, so the current isn't polarised.", "Any mean free path isn't scaled to the converged plasma energies, and its convergence wasn't checked. With an eighth of the points on the mesh for the Fermi surface, the resistivity differs by up to 6%. For any spin that carries much of the current, the full mesh's density of states is within 3% of the converged one. The phonons' own mesh wasn't refined. At q = (0.5, 0, 0), q = (0.5, 0, 0.25), q = (0.5, 0.5, 0) and q = (0.5, 0.5, 0.25) in the reciprocal axes of the cell that it relaxes to, in another space group, where a distortion would double the magnetic cell, the phonons are merely interpolated, so an instability there could be missed.", "In PBEsol the crystal relaxed again into space group P-4m2, with a volume 11% smaller than the ground state's. So a difference from a value for the structure given may be partly the structure's.", "The remaining notes are on the crystal's structure and ground state.", "In its magnetic order, a distortion strains the crystal by up to 0.8% and shifts atoms by up to 0.06 Å, which is averaged out in the structure that is given."]}, "run_times": {"this_property": ["PBEsol single point, 2 runs (10 atoms, spin-polarised): 9 s (72 k-points) and 32 s (968 k-points) on 4 vCPUs (Intel Xeon).", "PBEsol relaxation (10 atoms, 384 k-points, spin-polarised, 9 steps): 22 s on 16 vCPUs (Intel Xeon).", "PBEsol DFPT electron–phonon coupling with its ground state and Boltzmann resistivity (10 atoms, 486 k-points, 18-point q-mesh, 9,216-point fine k- and q-mesh, spin-polarised): 72 min on 60 vCPUs (Intel Xeon).", "Together these used 72 vCPU-hours."]}}